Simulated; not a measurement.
{"formula": "Ba2Mg6Zn", "space_group": "C2/m", "property": "relaxed structure and formation energy", "method": {"name": "r²SCAN", "program": "dft", "known_error": "On alloys and other crystals with few anions or none in our tests, it missed measured formation enthalpies by 0.05 eV per atom and volumes by 1.5% on average. Its competing phases and elements may have used any of our builds. Put on one zero, their energies agreed within 0.13 meV per atom in nine of ten, but about one magnetic run in fifty ended in another state."}, "notes": ["A learned potential took the relaxation's first steps, and DFT finished it. No distortion of lower symmetry was looked for, except any that an order of spins or orbitals brings, so the crystal may be unstable against one.", "The hull is built from a list of measured and predicted phases of these elements, in the same method. Most of those were relaxed by a learned potential and then loosely by DFT, which in a few left the potential's cell as it was.", "The states at the Fermi level are averaged over about 0.1 eV.", "A label such as Mg1 counts that element's sites, in the structure's order.", "The formation energy is relative to bcc Ba, hcp Mg and hcp Zn.", "Our list of phases has no other structure of this formula, so none was compared."], "structure": {"cell": {"a": 10.501, "b": 6.884, "c": 7.401, "beta": 96.03}, "sites": [["Ba", "4i", 0.3387, 0, 0.1082], ["Mg", "4i", 0.1212, 0, 0.6872], ["Mg", "8j", 0.117, 0.2737, 0.3706], ["Zn", "2a", 0, 0, 0]], "relaxed_in": "r²SCAN", "before_relaxation": {"source": "a calculated one from the Alexandria database", "space_group": "C2/m", "cell": {"a": 10.807, "b": 6.968, "c": 7.182, "beta": 97.01}, "sites": [["Ba", "4i", 0.3381, 0, 0.1165], ["Mg", "4i", 0.1236, 0, 0.6832], ["Mg", "8j", 0.1155, 0.2743, 0.3635], ["Zn", "2a", 0, 0, 0]]}}, "values": {"formation_energy_eV_per_atom": -0.026, "energy_above_hull_meV_per_atom": 86, "cohesive_energy_eV_per_atom": 1.78, "band_gap_eV": 0.0, "states_at_fermi_level_per_eV_per_atom": 0.63, "unenhanced_sommerfeld_coefficient_mJ_per_K2_per_mol_of_atoms": 1.49, "density_g_per_cm3": 3.03, "volume_Å3_per_atom": 29.56, "magnetic_order": "none", "dimensions_of_bonding": 3, "is_polar": false, "nearest_neighbours_Å": {"Mg–Zn": 2.76, "Mg–Mg": 3.0, "Ba–Zn": 3.56}, "neighbours": {"Ba": "3 Zn (1 at 3.56 and 2 at 3.96 Å), 11 Mg at 3.66 to 4.14 Å and 3 Ba (1 at 3.90 and 2 at 4.15 Å)", "Mg1": "1 Zn at 2.76 Å, 7 Mg at 3.00 to 3.56 Å and 3 Ba (1 at 3.66 and 2 at 3.77 Å)", "Mg2": "6 Mg at 3.00 to 3.27 Å, 1 Zn at 3.45 Å and 4 Ba at 3.68 to 4.14 Å [1 more Mg at 3.77 Å]", "Zn": "6 Mg (2 at 2.76 and 4 at 3.45 Å, the nearest two 180° apart) and 6 Ba (2 at 3.56 and 4 at 3.96 Å) [distorted icosahedron]"}, "lowest_mixture_of_other_formulas": [{"formula": "BaMg2", "space_group": "P6_3/mmc", "share_of_atoms": 0.538, "formation_energy_eV_per_atom": -0.097, "structure_is_from": "the Materials Project"}, {"formula": "BaMg9Zn2", "space_group": "I4_1/amd", "share_of_atoms": 0.41, "formation_energy_eV_per_atom": -0.113, "structure_is_from": "Alexandria"}, {"formula": "BaZn5", "space_group": "Cmcm", "share_of_atoms": 0.051, "formation_energy_eV_per_atom": -0.26, "structure_is_from": "the Materials Project"}], "energy_above_that_mixture_meV_per_atom": 86}, "notes_on_the_results": {"notes": ["No moments survive from a start with parallel spins."]}, "run_times": {"relaxation_and_ground_state": ["The learned potential PET-MAD, first guess at the structure, which DFT may not use (9 atoms): 10 s on 4 vCPUs (AMD EPYC).", "r²SCAN single point, 2 runs (9 atoms): 9 s (128 k-points, light settings) and 21 s (36 k-points, spin-polarised) on 4 vCPUs.", "r²SCAN single point, 2 runs (9 atoms): 8 s (384 k-points) and 9 s (128 k-points, spin-polarised, light settings) on 16 vCPUs (AMD EPYC).", "r²SCAN relaxation, 2 runs (9 atoms, 4 steps): 9 s (144 k-points) and 23 s (384 k-points) on 16 vCPUs (AMD EPYC).", "r²SCAN single point with band energies (9 atoms, 192 k-points, bands at 268 k-points): 17 s on 16 vCPUs (AMD EPYC).", "Together these used 20 vCPU-minutes."]}}